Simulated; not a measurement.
{"formula": "MgPa4O10", "space_group": "I4/m", "property": "magnetic ground state among collinear orders", "method": {"name": "r²SCAN", "program": "dft", "known_error": "On compounds of Ce, Yb and the actinides in our tests, it told rightly whether a magnet has a net moment or is an antiferromagnet in 29 of 41, and gave moments to 30 of 43 that have no magnetic order. Its competing phases and elements may have used any of our builds. Put on one zero, their energies agreed within 0.13 meV per atom in nine of ten, but about one magnetic run in fifty ended in another state."}, "notes": ["The moments are spins alone, and a site's is that within a sphere whose radius is about 0.4 of its atom's shortest bond.", "The values with spin–orbit coupling rest on a further run, with no atom moved and the spins started along c. All the others leave it out.", "The polarisation is averaged over about 0.1 eV.", "Few compounds of Pa have been made, so a missing competing phase is likelier than usual.", "A partly filled 5f shell has several states in r²SCAN, and a calculation can end in one that is up to 0.1 eV per atom above the lowest, with another gap and another ranking of the magnetic orders.", "The moments on protactinium are the spins alone, without the orbital moment, which opposes the spin and is usually as large or larger. The real moments on protactinium, and their order, may be quite different, or they may vanish.", "r²SCAN can give a metal moments that are too large, or that the real one lacks, and can choose the wrong order."], "caution": "Some of these results are doubtful; see the notes after them.", "structure": {"cell": {"a": 8.488, "c": 5.362}, "sites": [["Mg", "2a", 0, 0, 0], ["Pa", "8h", 0.2046, 0.3982, 0], ["O", "4d", 0, 0.5, 0.25], ["O", "16i", 0.1002, 0.2019, 0.2517]], "relaxed_in": "r²SCAN", "starting_structure": "a calculated one from the Alexandria database"}, "values": {"magnetic_order": "ferromagnetic", "kind_of_order_is_decided_in_this_method": true, "net_moment_μB_per_formula_unit": 2.0, "magnetisation_T": 0.12, "site_moments_μB": {"Pa": 0.38}, "spin_polarisation_at_fermi_level_percent": 97, "whole_band_gap_of_the_insulating_spin_eV": 3.94, "with_spin_orbit": {"sizes_of_spin_moments_μB": {"Pa": 0.24}, "net_spin_moment_μB_per_formula_unit": 1.29}, "without_it_on_the_same_k_points": {"sizes_of_spin_moments_μB": {"Pa": 0.38}, "net_spin_moment_μB_per_formula_unit": 2.0}, "list_of_orders": [{"order": "parallel spins", "energy_meV_per_magnetic_atom": 0}, {"order": "spins opposed in 1/4 of the Pa–Pa pairs at 3.75 Å and none at 3.88 Å", "energy_meV_per_magnetic_atom": 10.7}, {"order": "spins opposed in half of the Pa–Pa pairs at 3.75 Å and none at 3.88 Å (0.3 μB on Pa)", "energy_meV_per_magnetic_atom": 16.7}, {"order": "spins opposed in 1/4 of the Pa–Pa pairs at 3.75 Å and all at 3.88 Å (0.2 μB on Pa)", "energy_meV_per_magnetic_atom": 17.1}]}, "ground_state": {"method": "r²SCAN", "program": "dft", "energy_above_hull_meV_per_atom": 0}, "notes_on_the_results": {"notes": ["By their coarse meshes of k-points, the list's energies can be several meV off.", "This is the lowest state found from eight collinear starts. The list's distances and energies, per Pa, are from rougher runs with fewer k-points, on the structure relaxed from parallel spins. With the two compared states relaxed and with the full k-points, the best other state of short period (spins opposed in half of the pairs at 3.75 Å and none at 3.88 Å) lies 15.6 meV per Pa higher. An order that turns over less often, as with two layers up and two down, or unevenly, as with one spin in four, lies closer to parallel spins, at +10.2 meV per Pa with the full k-points, but isn't counted as the best other state. The list leaves out the state without moments, which lies at +23.", "The ground state's Fermi level lies about 0.4 eV above a gap of about 3.4 eV, with 2 electrons between them for every 15 atoms. It is a half-metal, with its gap in the minority spin. r²SCAN puts the filled 5f levels of protactinium too high and the empty ones too low, which can close a gap, and then makes its magnetic order and spin polarisation unreliable. Such salts are usually insulators, so the real crystal may well have a gap.", "Spin–orbit coupling takes the ground state's density of states at the Fermi level from 0.40 to 0.61 per eV per atom. So large a change may come from a sharp peak, and is then unreliable."]}}